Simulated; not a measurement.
{"formula": "Ba4Au3Ge20", "space_group": "Pm-3n", "property": "the elastic constants, and the bulk, shear and Young's moduli, in a hybrid", "method": {"name": "small strains in a hybrid, starting from the crystal as relaxed in r²SCAN0", "program": "dft", "run_in": "r²SCAN0", "as_run": ["The DFT code strained the relaxed crystal in r²SCAN0. Its stresses are corrected for a coarse k-mesh by runs of r²SCAN. r²SCAN has next to no gap there, so that correction is rough. With unscreened exchange a metal's shear constants may be further off. In our tests of HSE06 on six metals, a third fewer k-points along each axis of the coarse mesh moved the bulk modulus by up to 1% and the shear modulus by up to 17%."], "by_quantity": ["elastic constant C₁₁, elastic constant C₁₂, elastic constant C₁₃, elastic constant C₃₃, elastic constant C₄₄, elastic constant C₆₆, isotropic Poisson's ratio, isotropic shear modulus, isotropic Young's modulus: r²SCAN0; perhaps far from converged in the k-mesh"], "in_general": "The crystal is strained slightly along each independent direction, in the hybrid that relaxed it and its own magnetic order. Each cell's atoms are relaxed on a coarse k-mesh, and r²SCAN's change of stress on a fine one corrects for that, except in a magnetic or correlated insulator, or where a strain nearly closes r²SCAN's gap. The moduli are Hill's means at 0 K. The DFT code relaxes the crystal and each strained cell's atoms, and gives the stresses. Our own scripts combine them and fit the constants.", "caveats": ["A hybrid's shear constants of a metal may be far from converged on this k-mesh, and any instability may be the mesh's. In one test in PBE0, C₁₁ − C₁₂ ran from −29 to +86 GPa over five meshes.", "Those differ slightly, which adds to the error of any difference between the runs, and can by itself fail a check."]}, "caution": "Some of these results are doubtful; see the notes after them.", "structure": {"cell": {"a": 10.779}, "sites": [["Ba", "2a", 0, 0, 0], ["Ba", "6c", 0.25, 0, 0.5], ["Au", "6d", 0.25, 0.5, 0], ["Ge", "16i", 0.1836, 0.1836, 0.1836], ["Ge", "24k", 0, 0.1169, 0.3077]], "relaxed_in": "r²SCAN0", "starting_structure": "a calculated one from the Materials Project"}, "values": {"bulk_modulus_in_GPa": 72, "shear_modulus_in_GPa": 30, "Young's_modulus_in_GPa": 78}, "notes_on_the_results": {"notes": ["The DFT code strained the relaxed crystal in r²SCAN0. Its stresses are corrected for a coarse k-mesh by runs of r²SCAN. r²SCAN has next to no gap there, so that correction is rough. With unscreened exchange a metal's shear constants may be further off. In our tests of HSE06 on six metals, a third fewer k-points along each axis of the coarse mesh moved the bulk modulus by up to 1% and the shear modulus by up to 17%.", "Elastic constants in GPa (atoms relaxed under strains of about 2%): C₁₁ = 105, C₁₂ = 55.9, C₄₄ = 33.6.", "A polycrystal, by Hill's mean: bulk modulus 72.2 GPa, shear modulus 29.5 GPa, Young's modulus 78.0 GPa, Poisson's ratio 0.32.", "A strain moves atoms by up to 0.10 Å, so a constant may depend on the strain's size.", "Held at r²SCAN0's lattice and not its own, and with its atoms relaxed, r²SCAN gives a bulk modulus of 71.3 GPa and a shear modulus of 31.4 GPa."]}, "run_times": {"this_calculation": ["r²SCAN relaxation in a fixed cell for the elastic constants, 3 runs (54 atoms, 6×6×6 k-mesh): from 5.4 min (3 steps) to 62 min (7 steps) on 16 vCPUs (Intel Xeon), summing to 2.0 h.", "r²SCAN0 relaxation in a fixed cell for the elastic constants (54 atoms, 4 k-points, 6 steps): 20 min on 32 vCPUs (AMD EPYC).", "r²SCAN0 relaxation in a fixed cell for the elastic constants (54 atoms, 4 k-points, 5 steps): 93 s on 32 vCPUs (AMD EPYC).", "r²SCAN single point for the elastic constants, 2 runs (54 atoms, 4 k-points): 27 s each on 4 vCPUs (AMD EPYC).", "r²SCAN single point for the elastic constants, 2 runs (54 atoms, 6×6×6 k-mesh): 4.1 to 6.3 min each on 16 vCPUs.", "Together these used 47 vCPU-hours."]}}